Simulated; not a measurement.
{"formula": "CuRhSe2", "space_group": "P2_1/m", "property": "spin–orbit splittings at the band edges", "method": {"name": "r²SCAN with spin–orbit coupling", "program": "dft", "known_error": "In our tests on 11 semiconductors with no atom heavier than tellurium, r²SCAN's split-off energies were typically 5% under the measured ones (in Carrier and Wei, arXiv:cond-mat/0403409), while its gaps are usually too narrow, and its spin splittings have had only one test against measurement (Sakano et al., arXiv:1205.3005)."}, "notes": ["The bands, and so the gap, were made self-consistent with spin–orbit coupling, with no atom moved.", "The crystal has an inversion, which with time reversal keeps every level twofold, so no band's spins are split.", "Coordinates of k are in the reciprocal axes of the conventional cell.", "The remaining notes are on the crystal's structure and ground state.", "r²SCAN puts Cu's and Ag's filled d levels too high, so such a compound's gap is typically 0.6 to 1.1 eV too narrow, and can close."], "values": {"r²SCAN_gap_without_the_coupling_eV": 0.32, "r²SCAN_gap_with_the_coupling_eV": 0.28, "valence_top_at": "near k = (0.17, 0, −0.5)", "conduction_bottom_at": "near k = (0.28, 0.31, −0.4)", "valence_spin_splitting_meV": 0, "valence_spin_splitting_coefficient_α_eV_Å": 0, "conduction_spin_splitting_meV": 0, "conduction_spin_splitting_coefficient_α_eV_Å": 0}, "structure": {"cell": {"a": 6.432, "b": 3.707, "c": 7.306, "beta": 107.27}, "sites": [["Cu", "2e", 0.1546, 0.25, 0.004], ["Rh", "2e", 0.7508, 0.25, 0.4884], ["Se", "2e", 0.134, 0.25, 0.6864], ["Se", "2e", 0.3439, 0.25, 0.3226]], "relaxed_in": "r²SCAN", "starting_structure": "a calculated one from the Alexandria database"}, "ground_state": {"method": "r²SCAN", "program": "dft", "energy_above_hull_meV_per_atom": 106, "magnetic_order": "none"}, "notes_on_the_results": {"notes": ["Without the coupling, neither edge is a threefold level that lies clear of the other bands, so no split-off energy is given."]}, "run_times": {"this_property": ["r²SCAN+SOC single point with band energies (8 atoms, 96 k-points, with a search for the band edges over many further k-points): 12 s on 16 vCPUs (AMD EPYC)."]}}